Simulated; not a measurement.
{"formula": "MnGeCl4", "space_group": "C2/m", "property": "band gap", "method": {"name": "HSE06, without phonons or spin–orbit coupling", "program": "dft", "known_error": "We have no test on such salts of divalent manganese, and in our tests on ten ionic halides without moments, to which it gave 4 to 6 eV, HSE06 was 1.1 to 2.6 eV narrower than the measured band gap."}, "notes": ["Whether the gap is direct is judged in the zone of the magnetic cell, which is twice as large as the crystal's primitive cell and folds its bands.", "Excitations within a partly filled d shell can absorb light far below this gap.", "The remaining notes are on the crystal's structure and ground state.", "r²SCAN+U+rVV10 can choose the wrong magnetic order, or give one to a crystal that really has none."], "caution": "The crystal's structure or ground state is in some doubt; see the notes after the results.", "values": {"band_gap_eV": 4.04, "gap_type": "indirect", "least_direct_gap_eV": 4.07, "sizes_of_the_largest_moments_within_atomic_spheres_μB": {"Mn": 4.51}}, "structure": {"cell": {"a": 11.806, "b": 3.766, "c": 6.627, "beta": 100.91}, "sites": [["Mn", "2a", 0, 0, 0], ["Ge", "2d", 0, 0.5, 0.5], ["Cl", "4i", 0.1245, 0, 0.3587], ["Cl", "4i", 0.38, 0, 0.1156]], "relaxed_in": "r²SCAN+U+rVV10 (U = 1.7 eV on Mn)", "starting_structure": "a calculated one from the Alexandria database"}, "ground_state": {"method": "r²SCAN+U+rVV10", "program": "dft", "energy_above_hull_meV_per_atom": 48, "band_gap_eV": 3.37, "magnetic_order": "antiferromagnetic", "kind_of_order_is_decided_in_this_method": false}, "notes_on_the_results": {"notes": ["The remaining notes are on the crystal's structure and ground state.", "The magnetic order is undecided, since the lowest states are too close to rank with confidence.", "The gap depends on the order: in r²SCAN+U+rVV10 and on the same k-points, another state, with a net moment of 5.0 μB per formula unit, has a gap that is 0.07 eV narrower."]}, "run_times": {"this_property": ["HSE06 single point with band energies (12 atoms, 25 k-points, bands at 7 k-points, spin-polarised): 35 s on 16 vCPUs (AMD EPYC)."]}}